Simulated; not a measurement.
{"series": "Zr(CH3O)(MeCp)* (MeCp is methylcyclopentadienyl, C6H7), on the clean faces of conductors", "what_changes": "the face", "about": "These values are gathered from the members' own records, and the series may have further members that aren't given here. A pair of members is compared in the methods that have both. The methods disagree on it if two put it in opposite orders, each by more than any stated margin, and it's otherwise too close to tell if one is within that margin. Signs are counted likewise. A percentage is null where the mean size is within the margin. Agreement between methods doesn't show that they're right.", "quantities": [{"quantity": "the energy of Zr(solid) + 7 CH4(g) + H2O(g) → Zr(CH3O)(MeCp)* + 10 H2(g), in eV", "methods_and_checks": ["Plane-wave PAW DFT. rev-vdW-DF2 made the structures and vibrations, from starts that learned potentials proposed, and r²SCAN+rVV10, optB88-vdW and RPBE are single points on those structures. optB88-vdW is close kin to rev-vdW-DF2, so their agreement shows little, and RPBE has no dispersion, so it binds large fragments too weakly. A star marks what is adsorbed. Each fragment is alone in its cell on a clean face, where a film that grows is crowded and rough. Energies are electronic, with no zero-point energy unless they say so. Against 9 binding energies of H, O and small molecules on Ru, Rh and Ir, derived from measurements, the mean absolute error was 0.33 eV (29% of the mean size) in rev-vdW-DF2, 0.49 (43%) in r²SCAN+rVV10, 0.33 (29%) in optB88-vdW and 0.29 (25%) in RPBE. In rev-vdW-DF2, all of them were too strong. RPBE's error is mostly that of NH₃ and two alkanes, which it binds too weakly or not at all. In rev-vdW-DF2, 7 differences between them of over 0.2 eV (0.61 on average) were 25% off, and 100% had the right sign. So rev-vdW-DF2 missed our pass mark (0.2 eV and 25%, with differences under 50% off and 85% right in sign). Trends between faces are barely tested. No measured case had a halogen, a precursor or a large ligand, or was on Mo or a compound. In all 26 whole reactions that were checked against tabulated enthalpies (of metal halides, carbonyls and RuO₄), all four methods put the way from the gaseous precursor to the film too far uphill, by a mean 1.6 to 1.9 eV a molecule (47% to 57% of the mean size). Their spread doesn't show this error, and how it's shared among the steps is unknown."], "members": [{"member": "D0₂₃-ZrAl₃(110)", "rev-vdW-DF2": 3.32, "r²SCAN+rVV10": 3.91, "optB88-vdW": 3.14, "RPBE": 5.41}, {"member": "ZrSi₂(021)", "rev-vdW-DF2": 2.94, "r²SCAN+rVV10": 3.55, "optB88-vdW": 2.8, "RPBE": 5.33}], "agreement": {"margin": 0.05, "all methods but RPBE": {"on_each_member's_sign": {"agree": 2, "disagree": 0}, "on_each_pair's_order": {"agree": 1, "disagree": 0}}, "all methods": {"on_each_member's_sign": {"agree": 2, "disagree": 0}, "on_each_pair's_order": {"agree": 1, "disagree": 0}}, "r²SCAN+rVV10 against rev-vdW-DF2": {"on_each_member's_sign": {"agree": 2, "disagree": 0}, "on_each_pair's_order": {"agree": 1, "disagree": 0}, "mean_difference": 0.6, "mean_absolute_difference_as_percent_of_the_mean_size": 19.2, "mean_absolute_difference_in_changes_between_members_as_percent_of_their_mean_size": 5.3}, "optB88-vdW against rev-vdW-DF2": {"on_each_member's_sign": {"agree": 2, "disagree": 0}, "on_each_pair's_order": {"agree": 1, "disagree": 0}, "mean_difference": -0.16, "mean_absolute_difference_as_percent_of_the_mean_size": 5.1, "mean_absolute_difference_in_changes_between_members_as_percent_of_their_mean_size": 10.5}, "RPBE against rev-vdW-DF2": {"on_each_member's_sign": {"agree": 2, "disagree": 0}, "on_each_pair's_order": {"agree": 1, "disagree": 0}, "mean_difference": 2.24, "mean_absolute_difference_as_percent_of_the_mean_size": 71.6, "mean_absolute_difference_in_changes_between_members_as_percent_of_their_mean_size": 78.9}}}]}